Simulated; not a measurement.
{"formula": "ZnAlON", "space_group": "Pmc2_1", "property": "band gap under pressure", "method": {"name": "r²SCAN, from cells of slightly less and more volume with the shape and atoms relaxed, at 0 K", "program": "dft", "known_error": "In our tests of r²SCAN on nine mostly stiff crystals without moments, the gap's dE/d ln V was on average 1.0 eV from the measured one and its dE/dP 7 meV per GPa, though a soft crystal's error per GPa can be many times that."}, "notes": ["The remaining notes are on the crystal's structure and ground state.", "The gap of an oxide of Zn, Cd, In or tetravalent Sn in r²SCAN is often half the real one."], "values": {"gap_slope_with_pressure_meV_per_GPa": 21.2, "gap_slope_with_log_volume_eV": -3.43, "least_direct_gap_slope_with_log_volume_eV": -3.43, "hydrostatic_bulk_modulus_GPa": 162}, "structure": {"cell": {"a": 3.161, "b": 5.446, "c": 5.157}, "sites": [["Zn", "2a", 0, 0.1806, 0], ["Al", "2b", 0.5, 0.3437, 0.4848], ["O", "2a", 0, 0.1888, 0.5871], ["N", "2b", 0.5, 0.347, 0.1282]], "relaxed_in": "r²SCAN", "starting_structure": "a calculated one from the Open Quantum Materials Database"}, "ground_state": {"method": "r²SCAN", "program": "dft", "energy_above_hull_meV_per_atom": 59, "band_gap_eV": 1.59, "magnetic_order": "none"}, "notes_on_the_results": {"notes": ["With 2% less and more volume (steps of 0.02 in ln V), and the shape and atoms relaxed, the pressure changes by +3.39 and −3.08 GPa, which is a bulk modulus of 162 GPa. Each 1% of volume changes a by 0.27%, b by 0.37% and c by 0.36%.", "The r²SCAN gap changes by +71 meV when squeezed and by −67 meV when stretched, so dE/d ln V is −3.43 eV and dE/dP is 21.2 meV per GPa.", "The gap stays direct, so the least direct gap has nearly the same slope.", "The remaining notes are on the crystal's structure and ground state.", "The crystal lies 59 meV per atom above another structure of this formula, one from OQMD in space group Pmc2_1 too but with its atoms arranged differently."]}, "run_times": {"this_property": ["r²SCAN relaxation in a fixed cell, 6 runs (8 atoms, 400 k-points): from 7 s (1 step) to 16 s (4 steps) on 16 vCPUs, summing to 61 s.", "r²SCAN single point with band energies, 3 runs (8 atoms): from 7 s (108 k-points, bands at 68 k-points) to 8 s (90 k-points, bands at 48 k-points) on 4 vCPUs (AMD EPYC), summing to 22 s.", "Together these used 18 vCPU-minutes."]}}